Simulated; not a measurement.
{"conductor": "Cu (fcc)", "space_group": "Fm-3m (225)", "shape": "a free-standing (100) film", "atoms_in_the_bare_cut's_repeat": "Cu6", "cover_on_the_upper_face": "Cl", "nominal_thickness_nm_at_r²SCAN's_lattice": 1.07, "series": ["The (100) films of Cu (fcc), with Cl on the upper face", "Covers on the 1.07 nm (100) film of Cu (fcc)"], "about": "The ballistic conductance counts the channels that are open along the current, with the atoms at rest. It's the most that this perfect periodic structure could pass, with ideal contacts, and isn't a resistivity: a real line conducts far less once it's longer than a mean free path, and roughness can scatter its surface's states most.", "method": "Plane-wave PAW DFT in VASP, in r²SCAN, PBEsol and RPBE, at 450 eV, with the datasets Cl and Cu, about 13 Å of vacuum and no dipole correction. The structure is r²SCAN's, and in PBEsol and RPBE it's scaled evenly to that method's own bulk volume, without being relaxed again. The self-consistent run, which gives the work function, has a Gaussian smearing of 0.06 eV, and k-points that span 96 Å or more. In its fixed potential we took the bands and their slopes at 1066 k-points in r²SCAN, on a mesh that is 4 times as fine near the Fermi level. Our own script then continued each level linearly across its cell of that mesh, found the chemical potential at 300 K, and averaged the number of open channels over the electrons' energies. The bulk's values are calculated likewise, along the same direction. The nominal thickness is that of a layer that holds the conductor's atoms at the bulk's mean volume for an atom. The adsorption energy is over the bare film and half of a molecule of Cl2, at 0 K and with no zero-point energy, so a negative one binds. 1 fΩ m² is 10⁻¹⁵ Ω m², and one quantum is 77.5 µS.", "structure_found_by": "It's a flat cut through the crystal. It keeps r²SCAN's bulk lattice along its plane, in the shortest repeat. PBEsol relaxed all its atoms, both as cut and from a shaken start with no symmetry. The shaken one ended no lower, to within 4 meV, so r²SCAN then relaxed the other. Longer repeats and other packings weren't searched, so it needn't be the lowest form, and a real film might reconstruct or break up. One Cl atom in each 2 of those repeats was then set on the upper face at 6 places in turn, and the whole film was shaken and relaxed in PBEsol. Those ended up to 0.00 eV apart, and r²SCAN relaxed the lowest, in any symmetry that it nearly had and that cost it no energy. Other coverages, other orders and starts beneath the face weren't tried. The cover has one atom in every 2 repeats of the bare film, or 7.8 per nm². It's perfectly ordered, so it changes the bands but scatters nothing. Its atoms lie 3.6 Å apart, in rows that are 3.6 Å apart and run at 45° to [011] and 0° to [001]. r²SCAN's relaxation has 0.1 eV of smearing, and k-points that span 40 Å or more. With those it also tried a start with parallel moments and one with mixed signs. No moment of 0.1 μB stayed that lowers the cell by 3 meV, so the final runs start with no spin.", "tests": "Our sums gave free electrons' exact conductance within 1% in one, two and three dimensions, but they can miscount at a node or a small gap, usually upwards, unless the mesh there is very fine. Several metals' bulk conductances are within about 1% of those that a second code, our DFT code, gave by another method, and CoSi's and CuAl2's within 3%. A finer mesh moved most tested bulks' by at most about 1%. In seven films, of Cu, Ru, Mo, NiAl, MoP, CoSi and NbAs, a cutoff of 600 eV, 5 Å more vacuum, denser k-points or a finer mesh for the bands moved r²SCAN's conductance by at most 1.1%, its excess energy by 0.4% and its work function by 0.03 eV (0.7%). ", "lab_check": "The conductance hasn't been checked against measurements. The work functions missed our check, on 24 clean faces of ten elements, in films of 1.5 nm or more, against Derry, Kern and Worth's recommended values (as arXiv:1902.07811 quotes them). On average r²SCAN's were 0.28 eV (5.9%) off, PBEsol's 0.20 eV (4.2%) and RPBE's 0.41 eV (8.7%), mostly too low, where our mark was 5%. Their changes between faces were 38 to 43% off, against a mark of 35%, though about 89% had the right sign.", "results": {"r²SCAN": {"ballistic_conductance_along": {"[011]": {"in_quanta_of_2e2_over_h_per_nm_of_width": 9.25, "per_area_of_the_cross_section_per_fOhm_m2": 0.668, "the_bulk's_per_fOhm_m2": 1.17, "over_the_bulk's": 0.569, "over_the_bare_film's": 0.581, "quanta_with_the_chemical_potential_shifted_by_eV": {"-0.2": 11.9, "-0.1": 10.3, "+0.1": 10.3, "+0.2": 12.6}, "conductivity_over_the_bulk's_if_all_states_had_one_lifetime": 0.469}, "[001]": {"in_quanta_of_2e2_over_h_per_nm_of_width": 8.97, "per_area_of_the_cross_section_per_fOhm_m2": 0.648, "the_bulk's_per_fOhm_m2": 1.11, "over_the_bulk's": 0.585, "over_the_bare_film's": 0.631, "quanta_with_the_chemical_potential_shifted_by_eV": {"-0.2": 10.6, "-0.1": 9.57, "+0.1": 9.85, "+0.2": 11.8}, "conductivity_over_the_bulk's_if_all_states_had_one_lifetime": 0.469}}, "density_of_states_at_the_chemical_potential_per_eV_and_atom_of_the_conductor": 0.227, "the_bulk's_density_of_states": 0.282, "mean_of_the_two_faces'_work_functions_eV": 4.93, "adsorption_energy_eV_per_atom": -2.23}, "PBEsol": {"lengths_scaled_by": 0.9966, "ballistic_conductance_along": {"[011]": {"in_quanta_of_2e2_over_h_per_nm_of_width": 9.25, "per_area_of_the_cross_section_per_fOhm_m2": 0.67, "the_bulk's_per_fOhm_m2": 1.18, "over_the_bulk's": 0.567, "over_the_bare_film's": 0.583, "quanta_with_the_chemical_potential_shifted_by_eV": {"-0.2": 11.9, "-0.1": 10.9, "+0.1": 10.3, "+0.2": 12.6}, "conductivity_over_the_bulk's_if_all_states_had_one_lifetime": 0.465}, "[001]": {"in_quanta_of_2e2_over_h_per_nm_of_width": 8.96, "per_area_of_the_cross_section_per_fOhm_m2": 0.65, "the_bulk's_per_fOhm_m2": 1.12, "over_the_bulk's": 0.581, "over_the_bare_film's": 0.632, "quanta_with_the_chemical_potential_shifted_by_eV": {"-0.2": 10.6, "-0.1": 10.0, "+0.1": 9.87, "+0.2": 11.8}, "conductivity_over_the_bulk's_if_all_states_had_one_lifetime": 0.465}}, "density_of_states_at_the_chemical_potential_per_eV_and_atom_of_the_conductor": 0.239, "the_bulk's_density_of_states": 0.295, "mean_of_the_two_faces'_work_functions_eV": 4.95, "adsorption_energy_eV_per_atom": -2.08}, "RPBE": {"lengths_scaled_by": 1.0272, "ballistic_conductance_along": {"[011]": {"in_quanta_of_2e2_over_h_per_nm_of_width": 9.4, "per_area_of_the_cross_section_per_fOhm_m2": 0.661, "the_bulk's_per_fOhm_m2": 1.12, "over_the_bulk's": 0.591, "over_the_bare_film's": 0.598, "quanta_with_the_chemical_potential_shifted_by_eV": {"-0.2": 11.6, "-0.1": 9.74, "+0.1": 11.5, "+0.2": 13.1}, "conductivity_over_the_bulk's_if_all_states_had_one_lifetime": 0.478}, "[001]": {"in_quanta_of_2e2_over_h_per_nm_of_width": 9.02, "per_area_of_the_cross_section_per_fOhm_m2": 0.634, "the_bulk's_per_fOhm_m2": 1.05, "over_the_bulk's": 0.603, "over_the_bare_film's": 0.638, "quanta_with_the_chemical_potential_shifted_by_eV": {"-0.2": 10.5, "-0.1": 9.21, "+0.1": 10.9, "+0.2": 12.2}, "conductivity_over_the_bulk's_if_all_states_had_one_lifetime": 0.478}}, "density_of_states_at_the_chemical_potential_per_eV_and_atom_of_the_conductor": 0.284, "the_bulk's_density_of_states": 0.309, "mean_of_the_two_faces'_work_functions_eV": 4.81, "adsorption_energy_eV_per_atom": -1.62}}, "agreement_on_the_conductance_per_area": {"[011]": {"range_across_methods_as_percent_of_their_mean": 1, "it_is": "below the bulk's in every method"}, "[001]": {"range_across_methods_as_percent_of_their_mean": 2, "it_is": "below the bulk's in every method"}}, "inside_the_film": {"about": "In r²SCAN. The shares of the conductance along [011] weigh each state by its projections on the atoms' spheres, which favour d orbitals.", "layers": 6, "spacings_of_the_top_layers_in_the_bulk_and_here_A": [[1.788, 1.799], [1.788, 1.803], [1.788, 1.79]], "the_cover": {"atoms_per_nm2": 7.8, "height_over_the_conductor's_highest_atom_A": 1.65, "bonds_within_1.25_times_its_shortest_A": {"Cu": [2.44, 2.44, 2.44, 2.44]}, "percent_of_the_conductance": 2.0}, "percent_of_the_conductance_by_layer_from_the_top": [["Cu2", 12.8], ["Cu2", 16.0], ["Cu2", 19.4], ["Cu2", 17.4], ["Cu2", 16.8], ["Cu2", 15.6]]}, "structure_in_r²SCAN": {"repeat_A": [[2.5284, 2.5284, 0.0], [-2.5284, 2.5284, 0.0]], "currents'_directions": {"[011]": [1.0, 0.0, 0.0], "[001]": [0.707, 0.707, 0.0]}, "atoms_A": [["Cu", 1.244, 1.265, 7.486], ["Cu", -0.021, 0.001, 9.228], ["Cu", 1.244, 1.265, 11.034], ["Cu", -0.021, 0.001, 12.82], ["Cu", 1.244, 1.265, 14.624], ["Cu", -0.021, 0.001, 16.421], ["Cu", 1.244, 3.793, 7.486], ["Cu", -0.021, 2.529, 9.228], ["Cu", 1.244, 3.793, 11.025], ["Cu", -0.021, 2.529, 12.82], ["Cu", 1.244, 3.793, 14.622], ["Cu", -0.021, 2.529, 16.421], ["Cl", 1.244, 1.265, 18.075]]}, "run_times": ["r²SCAN relaxation of a bulk crystal, in VASP (1 atoms): 18 s on 16 vCPUs (AMD EPYC).", "r²SCAN bands of a bulk crystal, in VASP (1 atoms): 175 s on 16 vCPUs (AMD EPYC).", "PBEsol relaxation of a bulk crystal, in VASP, 2 runs (1 atoms): 5 to 10 s each on 16 vCPUs (AMD EPYC).", "PBEsol bands of a bulk crystal, in VASP (1 atoms): 83 s on 16 vCPUs (AMD EPYC).", "RPBE relaxation of a bulk crystal, in VASP, 2 runs (1 atoms): 6 to 14 s each on 16 vCPUs (AMD EPYC).", "RPBE bands of a bulk crystal, in VASP (1 atoms): 78 s on 16 vCPUs (AMD EPYC).", "PBEsol relaxation of a film, in VASP, 9 runs (6 to 13 atoms): 62 to 7,920 s each on 16 vCPUs (AMD EPYC, Intel Xeon).", "r²SCAN relaxation of a film, in VASP, 2 runs (6 to 13 atoms): 300 to 533 s each on 16 vCPUs (AMD EPYC, Intel Xeon).", "r²SCAN single point of a film, in VASP, 5 runs (6 to 13 atoms): 128 to 566 s each on 16 vCPUs (AMD EPYC, Intel Xeon).", "r²SCAN bands of a film, in VASP, 2 runs (6 to 13 atoms): 1,929 to 6,026 s each on 16 vCPUs (AMD EPYC).", "r²SCAN single point of a bulk crystal, in VASP (1 atoms): 98 s on 16 vCPUs (AMD EPYC).", "PBEsol bands of a film, in VASP, 2 runs (6 to 13 atoms): 847 to 3,156 s each on 16 vCPUs (AMD EPYC).", "PBEsol single point of a bulk crystal, in VASP (1 atoms): 50 s on 16 vCPUs (AMD EPYC).", "RPBE bands of a film, in VASP, 2 runs (6 to 13 atoms): 1,170 to 4,577 s each on 16 vCPUs (AMD EPYC).", "RPBE single point of a bulk crystal, in VASP (1 atoms): 128 s on 16 vCPUs (AMD EPYC).", "r²SCAN relaxation of a molecule, in VASP, 2 runs (2 atoms): 20 to 36 s each on 16 vCPUs (Intel Xeon).", "r²SCAN single point of a molecule, in VASP (2 atoms): 18 s on 16 vCPUs (AMD EPYC).", "PBEsol single point of a film, in VASP (6 atoms): 151 s on 16 vCPUs (AMD EPYC).", "PBEsol relaxation of a molecule, in VASP, 2 runs (2 atoms): 10 to 11 s each on 16 vCPUs (Intel Xeon).", "PBEsol single point of a molecule, in VASP (2 atoms): 6 s on 16 vCPUs (Intel Xeon).", "RPBE single point of a film, in VASP (6 atoms): 118 s on 16 vCPUs (AMD EPYC).", "RPBE relaxation of a molecule, in VASP, 2 runs (2 atoms): 8 to 14 s each on 16 vCPUs (AMD EPYC).", "RPBE single point of a molecule, in VASP (2 atoms): 9 s on 16 vCPUs (AMD EPYC)."]}